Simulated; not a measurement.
{"property": "binding of a point defect to a dislocation", "host": "SiC", "host_structure": "4H", "dislocation": "basal 90° Shockley partial", "burgers_vector": "1/3⟨1-100⟩, 1.78 Å long", "line": "⟨11-20⟩", "glide_plane": "(0001)", "core": "Si core", "form": "glide set, with the single-period reconstruction, which in r²SCAN lies 0.08 eV/Å above the lowest form found", "defect": "Ni in place of Si", "series": ["Substitutes for Si, and its vacancy, at the basal 90° Shockley partial (Si core; single period) in 4H-SiC, by defect", "Ni in place of Si at the dislocations of 4H-SiC, by dislocation"], "definition": "The defect's energy in the perfect crystal less that at its best place found at the core, each over the same cell without it, so that a positive value means attraction. The defect is defined by the atoms added and removed, and may take any shape. The main value has the Fermi level at the middle of each method's own gap, and on each side the charge that HSE06 makes stable there, among those found. The cores' own bands keep their filling.", "cell": "A periodic cell of 896 atoms, 12.3 Å long along the line, has two straight dislocations of opposite sign, joined by a ribbon of single Shockley stacking fault. Each lies 19 Å from the nearest other, and the cell was strained to cancel its mean stress, except along the line. The two cores are chemically unlike. One dislocation takes the defect.", "method": "Plane-wave PAW DFT in our DFT code, at 0 K, with no vibrations or spin–orbit coupling. Every run has a cutoff of 330 eV (the middle of its fade, and below the program's default for many elements) and Gaussian smearing of 0.01 eV. r²SCAN relaxed the structures, at its own lattice. The values in HSE06 and a dielectric-dependent r²SCAN hybrid (15.1% exact exchange, which is 1/ε∞ in r²SCAN) are single points on those. Each supercell's energy follows our DFT code's search for lower electronic states, magnetic ones included. The reference is a perfect supercell of 896 atoms with the same length along the line. Forces are under 0.02 eV/Å, at the k-point (¼, ¼, ¼). Charged cells have Kumagai and Oba's correction, with r²SCAN's static permittivity (a mean of 10.0), and the two cells are aligned by the potential at the atoms farthest from the cores. A charge counts only where our own test finds its carriers bound to the defect, and not spread through the cell or along a core. A carrier that only a hybrid's own relaxation would trap is missed.", "search": "At the core the learned potential PET-OMat made 57 relaxations, from unlike sites and from random leaps. At each charge of the main search another learned potential relaxed 35 starts. DFT relaxed 13 structures: the lowest of those and some sites picked for their strain or bonding, and at other charges its own lowest. The perfect crystal was searched likewise, with 10 in DFT.", "known_errors": "This kind of calculation missed its small check against measurements. In Si, r²SCAN binds neutral O 44% and neutral B 90% more strongly than measured, and neutral Au 53% more weakly, though measurements average over sites. A weaker check of sites, mostly against images of nitride alloys, passed with 9 of 10: in eight cases in GaN, AlN and diamond (four from one experiment) r²SCAN puts the solute on the observed side of the core, as its size alone would, and in GaN it picks the dislocation that gathers more Al, but not the one that gathers more Mg. Binding energies in other hosts, and the charge levels, are unchecked. In 15 repeats, a cell with 1.8 times the atoms changed r²SCAN's binding by 0.025 eV (3%) on average, and by up to 0.08 eV (20%) for a charged dopant in GaAs. In 5, a longer line changed it by 0.016 eV (1%) on average. In 29 random cases, two searches from different seeds, one twice as wide and neither with exchanges of atoms, gave main values within 0.05 eV in 25. For a vacancy and an interstitial in SiC they differed by 0.6 and 0.7 eV (19 and 66%). In 6 cases the energy at some charge differed by over 0.1 eV, so the other charges and the levels are less sure. On 67 bindings in 14 semiconductors, r²SCAN in VASP differed by 0.024 eV (2%) on average, and at most by 0.18 eV (43%), for Cu in InP. That leaves out five in which VASP ended in another spin state, and those in which it gave no value. In 58 tests of r²SCAN, PBEsol and RPBE on small cells, these settings gave forces within 0.5% of those at 600 eV with the default cores.", "charge": {"at_the_core": -1, "in_the_perfect_crystal": -1}, "binding_energy_eV": {"r²SCAN": 2.16, "HSE06": 2.17, "dielectric-dependent r²SCAN hybrid": 2.09}, "agreement": "All find attraction. They span 0.08 eV, or 4% of their mean size.", "by_charge": {"+2": {"r²SCAN at the core": "3 C at 1.90–1.96 Å, 0.0 μB", "r²SCAN in the perfect crystal": "4 C at 1.91–1.92 Å, 0.0 μB, and metastable, as freeing carriers to a band gains 0.07 eV"}, "+1": {"r²SCAN at the core": "3 C + 1 Si at 1.89–2.45 Å, 1.0 μB", "r²SCAN in the perfect crystal": "4 C at 1.92–1.93 Å, 1.0 μB", "binding_eV": {"r²SCAN": 3.13, "HSE06": 3.42}}, "0": {"r²SCAN at the core": "3 C + 1 Si at 1.90–2.41 Å, 2.0 μB", "r²SCAN in the perfect crystal": "4 C at 1.94–1.96 Å, 2.0 μB", "binding_eV": {"r²SCAN": 2.63, "HSE06": 2.8}}, "−1": {"r²SCAN at the core": "3 C + 1 Si at 1.90–2.31 Å, 1.0 μB", "r²SCAN in the perfect crystal": "4 C at 1.97–1.99 Å, 3.0 μB", "binding_eV": {"r²SCAN": 2.16, "HSE06": 2.17}}, "−2": {"r²SCAN at the core": "3 C + 1 Si at 1.92–2.25 Å, 0.0 μB, but not stable while the clean core is neutral, so the core itself may hold these carriers", "r²SCAN in the perfect crystal": "4 C at 2.00–2.01 Å, 2.0 μB"}}, "charge_levels": {"about": "Transitions between the charges that count, in eV above the perfect crystal's valence edge, so with no shallow, hydrogen-like ones. HSE06 has only the charges that r²SCAN makes stable in or near its gap, at the core or in the crystal. The core's are given only within the window in which the clean core stays neutral, as judged by the clean array's bands and by opening a bond to trap two carriers.", "r²SCAN": {"crystal's_gap": 2.61, "in_the_perfect_crystal": {"+1/0": 0.33, "0/−1": 0.77, "−1/−2": 2.13}, "window": [0.51, 2.07], "at_the_core": {"+2/+1": 0.57, "+1/0": 0.82, "0/−1": 1.24}, "binding_eV_with_the_Fermi_level_at_the_window's_ends": [3.0, 2.16]}, "HSE06": {"crystal's_gap": 3.14, "in_the_perfect_crystal": {"+1/0": 0.4, "0/−1": 0.82, "−1/−2": 2.28}, "window": [0.76, 2.61], "at_the_core": {"+2/+1": 0.95, "+1/0": 1.02, "0/−1": 1.46}, "binding_eV_with_the_Fermi_level_at_the_window's_ends": [3.25, 1.83]}}, "by_place": {"about": "r²SCAN's binding at each unlike place that it relaxed, with the charge 0 there and in the perfect crystal. The crystal has hexagonal and cubic sites, and the reference is the lower, so a place of the other sort includes their difference.", "columns": ["x from the core's middle (Å)", "y", "the clean site's volume (% over the crystal's)", "nearest atoms", "binding (eV)"], "rows": [[-1.1, 0.7, 13.2, "3 C + 1 Si at 1.90–2.41 Å", 2.63], [1.0, 0.7, 10.5, "3 C + 1 Si at 1.91–2.41 Å", 2.58], [-2.2, 3.2, -5.6, "4 C at 1.91–1.93 Å", 0.3], [-6.7, 10.6, 0.3, "4 C at 1.94–1.95 Å", 0.0, "between the dislocations"]]}, "structures_in_r²SCAN": {"about": "Of the main states. Atoms are given in Å from the guest, with z along the line, and at the core y normal to (0001). The crystal's nearest neighbours are 1.89 Å apart. A Löwdin charge depends on its basis, and suits only a comparison of the two places.", "clean_core": {"period_ang": 3.08, "in_6.16_ang_of_line": {"rings_of_3_4_5_or_7_atoms": {"5": 2, "7": 6}, "atoms_without_their_four_usual_neighbours": {"Si bonded to 3 C and 1 Si": 4}}, "shortest_and_longest_bonds_ang": {"Si–C": [1.84, 2.02], "Si–Si": [2.39, 2.39]}, "least_and_greatest_bond_angle_deg": [95, 134]}, "at_the_core": {"ang_from_the_core's_middle": 1.2, "side": "the extra half-plane's (compressed)", "clean_site's_Voronoi_volume_percent_over_the_crystal's": 13.2, "clean_site's_neighbours": {"C": 3, "Si": 1}, "electron's_potential_energy_at_the_clean_site_over_the_far_atoms'_eV": 0.25, "nearest_atoms": "3 C + 1 Si at 1.90–2.31 Å", "ang_off_its_site": 0.17, "host_atoms_that_moved_over_0.3_bonds": 0, "Lowdin_charge_e": 0.85, "moment_added_to_the_cell_muB": 1.0, "guest's_Hirshfeld_moment_muB": 0.67, "charge_correction_eV": 0.07, "atoms": ["Ni 0.00 0.00 0.00", "C -0.73 -0.69 1.62", "C -0.26 1.96 -0.21", "C -0.96 -0.68 -1.62", "Si 2.02 0.16 1.12", "C 2.74 -0.61 -0.44", "Si 2.02 0.12 -2.07", "Si -0.46 -2.52 1.39", "Si -2.57 -0.06 1.41", "Si 1.43 2.58 -0.28", "Si -1.11 2.50 1.32", "Si -0.15 0.11 -3.04", "Si -0.53 -2.48 -1.69", "Si -2.67 -0.07 -1.65", "Si -0.08 0.10 3.17", "Si -1.14 2.52 -1.71", "C 2.28 1.99 1.26"]}, "in_the_perfect_crystal": {"nearest_atoms": "4 C at 1.97–1.99 Å", "ang_off_its_site": 0.0, "host_atoms_that_moved_over_0.3_bonds": 0, "Lowdin_charge_e": 1.12, "moment_added_to_the_cell_muB": 3.0, "guest's_Hirshfeld_moment_muB": 1.58, "charge_correction_eV": 0.07, "atoms": ["Ni 0.00 0.00 0.00", "C -0.93 -0.66 1.61", "C -0.93 -0.66 -1.61", "C 1.86 -0.66 0.00", "C 0.00 1.99 0.00", "Si -0.01 0.00 -3.07", "Si -0.01 0.00 3.07", "Si -2.66 0.00 -1.54", "Si 2.66 0.00 1.53", "Si 2.66 0.00 -1.53", "Si -2.66 0.00 1.54", "Si 1.78 -2.50 0.00", "Si -0.89 -2.50 -1.54", "Si -0.89 -2.50 1.54", "Si 1.77 2.52 0.00", "Si -0.88 2.52 1.53", "Si -0.88 2.52 -1.53"]}}, "run_times": ["r²SCAN relaxation of the host alone in the dipole's cell, with a search for lower electronic states, in our DFT code (896 atoms): 529 s on 32 vCPUs (AMD EPYC).", "a search of a defect's sites and shapes, with the learned potential PET-OMat, 2 runs (896 atoms): 160 to 211 s each on 16 vCPUs (AMD EPYC, Intel Xeon).", "r²SCAN relaxation of the defect in the dipole's cell, with a search for lower electronic states, in our DFT code, 13 runs (896 atoms): 62 to 96 s each on one H100.", "relaxations with a learned potential, and not DFT, 10 runs (896 atoms): 5 to 17 s each on one shared H100.", "HSE06 single point of the defect in the dipole's cell, with a search for lower electronic states, in our DFT code, 5 runs (896 atoms): 122 to 163 s each on one H100.", "HSE06 single point of the host alone in the dipole's cell, with a search for lower electronic states, in our DFT code (896 atoms): 61 s on one H200.", "r²SCAN relaxation of carriers that the clean core traps, in the dipole's cell, with a search for lower electronic states, in our DFT code, 2 runs (896 atoms): 951 to 1,239 s each on 32 vCPUs (AMD EPYC).", "HSE06 single point of carriers that the clean core traps, in the dipole's cell, with a search for lower electronic states, in our DFT code (896 atoms): 58 s on one H100.", "dielectric-dependent r²SCAN hybrid single point of the defect in the dipole's cell, with a search for lower electronic states, in our DFT code (896 atoms): 199 s on one H100.", "dielectric-dependent r²SCAN hybrid single point of the host alone in the dipole's cell, with a search for lower electronic states, in our DFT code (896 atoms): 83 s on one H100.", "r²SCAN relaxation of the host alone in the perfect supercell, with a search for lower electronic states, in our DFT code (896 atoms): 455 s on 32 vCPUs (AMD EPYC).", "r²SCAN relaxation of the defect in the perfect supercell, with a search for lower electronic states, in our DFT code, 10 runs (896 atoms): 64 to 126 s each on one H100.", "HSE06 single point of the defect in the perfect supercell, with a search for lower electronic states, in our DFT code, 5 runs (896 atoms): 82 to 235 s each on one H100.", "HSE06 single point of the host alone in the perfect supercell, with a search for lower electronic states, in our DFT code (896 atoms): 61 s on one H200.", "dielectric-dependent r²SCAN hybrid single point of the defect in the perfect supercell, with a search for lower electronic states, in our DFT code (896 atoms): 104 s on one H100.", "dielectric-dependent r²SCAN hybrid single point of the host alone in the perfect supercell, with a search for lower electronic states, in our DFT code (896 atoms): 88 s on one H100."]}